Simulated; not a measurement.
{"material": "amorphous Ge₂₄As₂₀Te₅₆", "nominal_atomic_percent": {"As": 20.0, "Ge": 24.0, "Te": 56.0}, "how_its_cells_were_made": "A learned potential (a NEP) cooled 6 melts of about 100 atoms (starting temperature 1200 K) at 0.7 K/ps, under 0.3 GPa, and another, PET-MAD, annealed them. VASP, in r²SCAN+rVV10 without spin, then relaxed each glass's atoms and volume at 0 K. The melts were cooled under a load, which was chosen to bring six trial glasses near their measured densities. So fast a quench leaves more disorder than a real glass has, and the composition may really crystallise or unmix.", "cell": "Number 3 of 6. One cell's values scatter about the glass's.", "atoms_in_the_cell": {"As": 20, "Ge": 24, "Te": 56}, "structure": {"method": "A learned potential's quench, last relaxed in r²SCAN+rVV10 by our DFT code.", "cubic_cell_side_angstrom": 14.892, "positions_angstrom": {"As": [[11.68, 5.69, 3.64], [2.5, 4.84, 0.77], [8.25, 5.92, 4.13], [13.36, 4.14, 10.89], [9.82, 6.55, 2.27], [14.23, 14.57, 4.58], [4.45, 10.41, 5.37], [5.27, 0.74, 11.38], [11.59, 14.75, 1.93], [11.25, 7.76, 4.92], [2.42, 3.38, 11.69], [8.63, 12.74, 0.6], [9.68, 6.35, 6.15], [6.05, 2.54, 13.01], [8.03, 9.84, 3.03], [1.3, 4.19, 2.85], [12.17, 9.15, 14.44], [7.53, 6.03, 10.43], [3.62, 12.32, 6.68], [13.78, 13.66, 2.32]], "Ge": [[8.32, 10.88, 13.91], [9.1, 4.51, 1.01], [10.02, 5.95, 10.25], [9.51, 13.66, 7.91], [2.04, 6.33, 9.2], [8.98, 8.33, 7.5], [6.2, 3.16, 1.96], [14.43, 2.63, 2.18], [6.75, 1.18, 7.47], [2.73, 10.53, 3.6], [9.95, 3.88, 13.63], [13.83, 10.72, 13.39], [7.56, 12.98, 5.85], [3.72, 4.11, 6.53], [1.52, 9.81, 10.35], [6.2, 13.77, 12.8], [6.61, 4.7, 8.46], [3.15, 2.63, 3.37], [3.75, 14.13, 4.98], [13.19, 13.87, 8.97], [11.08, 12.81, 0.54], [3.31, 11.14, 13.24], [12.1, 13.68, 5.5], [14.83, 7.8, 4.46]], "Te": [[6.13, 0.38, 4.85], [11.07, 8.05, 9.08], [4.73, 2.71, 8.63], [2.92, 0.95, 12.57], [6.65, 5.2, 0.38], [2.73, 12.06, 10.89], [14.75, 2.59, 9.23], [10.24, 14.19, 11.64], [12.35, 11.29, 6.59], [10.82, 6.16, 12.73], [13.66, 6.83, 2.27], [5.13, 4.19, 4.15], [4.29, 1.48, 1.29], [11.85, 2.08, 13.8], [8.1, 0.03, 14.19], [7.13, 9.16, 0.57], [1.82, 8.82, 8.0], [8.16, 0.06, 9.8], [4.46, 8.83, 12.82], [4.53, 12.97, 14.64], [11.58, 10.5, 1.67], [4.7, 4.62, 12.07], [8.31, 3.34, 7.02], [10.11, 13.68, 3.84], [5.02, 6.38, 7.27], [6.15, 11.65, 3.71], [1.17, 10.88, 14.79], [2.25, 1.32, 5.52], [12.77, 13.12, 13.46], [14.67, 0.25, 10.69], [0.23, 10.37, 4.09], [3.64, 8.36, 2.31], [13.14, 2.07, 4.38], [9.23, 10.56, 6.19], [11.65, 0.57, 7.43], [6.67, 8.01, 4.31], [0.21, 0.5, 0.88], [10.37, 9.88, 12.65], [14.8, 12.44, 7.53], [0.85, 4.07, 13.75], [1.97, 7.89, 12.07], [11.09, 12.34, 9.73], [12.78, 4.06, 0.68], [7.09, 8.37, 9.33], [14.3, 6.47, 10.15], [8.67, 2.35, 2.41], [8.33, 2.97, 11.75], [13.88, 10.31, 10.81], [2.65, 13.06, 2.83], [13.29, 7.47, 6.57], [1.17, 5.03, 6.87], [5.82, 12.71, 7.96], [2.34, 6.84, 4.83], [11.18, 3.8, 9.36], [1.67, 7.38, 0.61], [7.08, 11.55, 11.71]]}}, "density": {"method": "The volume that VASP's r²SCAN+rVV10 gave after the learned potential's quench.", "known_error": "It was about 4% under the measured density in 32 chalcogenide glasses and films.", "g_per_cm3": 5.22}, "thermal_conductivity": {"method": "Calculated by the harmonic theory of Allen and Feldman, in r²SCAN+rVV10 without spin, by our plane-wave PAW DFT code. That relaxed the cell's atoms again at its volume, to 0.003 eV/Å, and found its force constants by perturbation theory, at 300 eV and Γ. They were interpolated to 4×4×4 wavevectors, with the long-ranged forces of the Born charges. A mode's diffusivity sums its couplings to the others by the heat flux, and we gave that sum's delta function a Gaussian's standard deviation of 0.31 meV, which is four spacings of the lower half of the modes. The modes have Bose–Einstein statistics, and the structure is frozen at every temperature. Anharmonicity, the long free paths of sound waves, any electrons' heat and a film's interfaces are left out.", "known_error": "It usually reads low, and it failed its check on changes. For about 35 chalcogenide glasses and films at room temperature, it gave a median of about 0.75 of the measured value, and 0.6 to 1.15 for eight in ten. Most bulk selenides read about 0.7, as did Ge₂Sb₂Te₅, the best-measured film, while one laboratory's films and two Te-rich glasses mostly read high. It followed the changes among bulk Ge–Ga–Se glasses, but among like tellurides it did worse than assuming none. Other temperatures are unchecked, and many such glasses soften or crystallise below 600 K.", "at_300_k_w_per_m_k": 0.124, "along_x_y_and_z_at_300_k_w_per_m_k": [0.14, 0.116, 0.115], "by_temperature_w_per_m_k": {"100 K": 0.116, "150 K": 0.12, "200 K": 0.122, "250 K": 0.123, "300 K": 0.124, "400 K": 0.124, "500 K": 0.125, "600 K": 0.125}}, "dielectric_response": {"method": "Perturbation theory in r²SCAN+rVV10 by our DFT code, on one shifted k-point, with the ions' part from the harmonic modes at Γ. One soft mode can dominate that part in a cell.", "known_error": "These weren't checked against measurements, and defect levels in a quenched cell's gap can inflate them. In 99 chalcogenide cells the electronic constant was a median 6% above that of a method in VASP, and the static one 9%. In this cell, the program warned that the k-points may be too few for this response.", "electronic_dielectric_constant": 14.2, "static_dielectric_constant": 20.8, "mean_born_charges_e": {"As": 0.38, "Ge": 2.06, "Te": -1.02}}, "run_times": ["r²SCAN+rVV10 relaxation, perturbation theory with a field and Allen–Feldman sums in our DFT code (100 atoms): 2,835 s on 16 vCPUs (AMD EPYC)."]}